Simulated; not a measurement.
{"molecule": "[LiI]2", "what": "The cross section and rate for the ionisation of lithium iodide dimer by electrons, with its polarisability, in the gas", "formula": "I2Li2", "about": "Each species is calculated as one molecule in vacuum, in its lowest form found. Molecules are chosen to fill series, and some have never been made.", "series": ["The ions of the dimer of LiX, in the gas"], "method": {"structure": "The lowest form found of the neutral, a singlet, from starts that the learned potential OrbMol-v2 proposed. It was relaxed in ωB97X-D3(BJ), in PySCF.", "cross_section": "The binary-encounter-Bethe (BEB) model of Kim and Rudd (Phys. Rev. A 50, 3954), a formula with no fitted constant, on the binding and kinetic energies of Hartree–Fock orbitals from PySCF 2.15.1. Those are in def2-TZVP. The level with the largest share (93%) of the orbital that ωB97X-D3(BJ)'s ion lacks is moved to ωB97M-V's vertical ionisation energy, as is any that lies above that, and the others keep Hartree–Fock's energies, which are often too deep. The rates depend strongly on those levels, so they're rougher than the peak. It's the total over all the ions that a collision gives, but leaves out excitation followed by autoionisation. Orbitals of like energies are listed together. Atoms beyond Ne have that basis uncontracted, and SBKJC core potentials, after Huo and Kim (Chem. Phys. Lett. 319, 576). Ionisation from those cores is left out.", "on_G₀W₀'s_levels": "The same sum, on ωB97X-D3(BJ)'s orbitals in that basis, with their binding energies from PySCF's G₀W₀ (density-fitted, by analytic continuation), and with no level moved. Each estimates a band of the photoelectron spectrum, without spin–orbit coupling, though beyond about 20 eV a real band often breaks up into satellites. Levels that DFT puts deeper than 40 eV only keep DFT's energies, and are marked so. A level's make-up is Löwdin's, in the free atoms' orbitals.", "dipole_and_polarisability": "ωB97M-V without its VV10 term, in PySCF, with all electrons in x2c-TZVPPall and diffuse functions. The polarisability is the electronic part alone, from the dipole in small static fields."}, "checks_against_measurements": ["On 13 measured peak cross sections of main-group molecules (etchants, CO2 and halides of Si, Ga, Ge and Sn), BEB on Hartree–Fock's levels is off by a mean of 1.54 Å² (20.6%), and it misses the limits that were set beforehand (20% in values, 50% in their differences, and 85% of those with the right sign). Its mean signed error is -9.8%, and its largest is 3.71 Å². Its differences between related molecules are 38% off, and 10 of the 11 that are clearly not zero have the right sign. On those 13, BEB on G₀W₀'s levels is off by 22.7%, and misses the limits too. On 7 more (alcohols, oxides of nitrogen and C2H2), which are too few to judge, the two are off by 12.5% and 20.6%, or 16.1% and 19.5% with a rough value for SiMe4.", "The rates, and the cross sections away from the peak, aren't checked.", "On 240 measured photoelectron bands up to 20 eV, of 50 small closed-shell molecules with no metal (matched in order), G₀W₀ is off by a mean of 0.24 eV (1.6%) and at most 1.0 eV, which passes the limit of 3% that was set beforehand. On 58 measured first bands of closed shells, many with heavy atoms, G₀W₀ is off by a mean of 0.15 eV (1.3%) and at most 0.5 eV, which passes the limit of 3% that was set beforehand. Radicals' aren't checked.", "On 16 measured polarisabilities (of hydrides, halides, three metallocenes and OsO4), ωB97M-V is off by a mean of 0.31 Å³ (3.6%), which passes the limit of 6% that was set beforehand, as do its trends. It had no case like this one, so this counts as unchecked."], "vertical_ionisation_energy_eV": {"ωB97M-V": 9.18, "PBE0-D3(BJ)": 8.82, "r²SCAN-D4": 8.68, "B2GP-PLYP-D3(BJ)": 9.02, "CCSD(T)": 9.24}, "Hartree–Fock_orbitals_[binding_eV,kinetic_eV,electrons]": [[9.5, 12.6, 2, "moved to the ionisation energy"], [9.9, 11.6, 2], [9.9, 13.6, 2], [10.2, 12.4, 4], [11.2, 12.8, 2], [23.3, 10.1, 4], [67.4, 98.1, 4]], "BEB_cross_section_Å²": {"10 eV": 0.244, "12 eV": 2.47, "15 eV": 5.8, "20 eV": 9.57, "30 eV": 13.2, "50 eV": 14.7, "70 eV": 14.1, "100 eV": 12.6, "200 eV": 8.93, "500 eV": 4.83, "1000 eV": 2.83}, "its_peak": {"eV": 48, "Å²": 14.7}, "BEB_rate_coefficient_for_Maxwellian_electrons_m³_per_s": {"kT = 2 eV": {"value": 1.1e-15, "with_the_methods'_highest_and_lowest_ionisation_energies": [1e-15, 1.2e-15]}, "kT = 3 eV": {"value": 7.2e-15, "with_the_methods'_highest_and_lowest_ionisation_energies": [7.1e-15, 7.7e-15]}, "kT = 5 eV": {"value": 3.7e-14, "with_the_methods'_highest_and_lowest_ionisation_energies": [3.7e-14, 3.9e-14]}, "kT = 10 eV": {"value": 1.5e-13, "with_the_methods'_highest_and_lowest_ionisation_energies": [1.5e-13, 1.5e-13]}}, "on_G₀W₀'s_levels": {"G₀W₀_levels_[binding_eV,kinetic_eV,electrons,make-up]": [[9.3, 12.8, 2, "100% I 5p"], [9.6, 13.7, 2, "99% I 5p"], [9.7, 11.7, 2, "99% I 5p"], [9.9, 12.6, 4, "96% I 5p"], [10.8, 13.1, 2, "92% I 5p"], [20.2, 10.3, 4, "94% I 5s"], [58.2, 98.0, 4, "100% Li 1s", "DFT's"]], "BEB_cross_section_Å²": {"10 eV": 0.344, "12 eV": 2.83, "15 eV": 6.26, "20 eV": 10.1, "30 eV": 14.1, "50 eV": 15.5, "70 eV": 14.8, "100 eV": 13.3, "200 eV": 9.38, "500 eV": 5.06, "1000 eV": 2.97}, "its_peak": {"eV": 48, "Å²": 15.5}, "BEB_rate_coefficient_for_Maxwellian_electrons_m³_per_s": {"kT = 2 eV": 1.2e-15, "kT = 3 eV": 7.8e-15, "kT = 5 eV": 4e-14, "kT = 10 eV": 1.6e-13}, "agreement": "Its first level, at 9.31 eV, is within 1% of ωB97M-V's vertical ionisation energy without its spin–orbit shift. Its peak is 6% above that on Hartree–Fock's levels, and its rate at kT = 3 eV is 9% above theirs."}, "in_ωB97M-V": {"dipole_moment_D": 0.01, "mean_polarisability_Å³": 13.6}, "atoms_in_ωB97X-D3(BJ)_Å": "Li 0.000 0.000 0.000; I -0.032 -2.506 -0.326; Li 2.284 -1.504 -0.169; I 2.316 1.002 0.154", "run_times": ["ωB97X-D3(BJ) relaxations of a neutral species, with its vibrations, and its single points in four functionals and with spin–orbit coupling, and its ions at that structure, its Hartree–Fock orbitals and its dipole in small fields, in PySCF (4 atoms): 193 s on 4 vCPUs (AMD EPYC).", "ωB97X-D3(BJ) single points of a neutral and its cation, with the neutral's Hartree–Fock orbitals and G0W0 levels, in PySCF (4 atoms): 25 s on 4 vCPUs (AMD EPYC)."]}